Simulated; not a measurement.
{"formula": "Sr2CaAu4Ga3", "space_group": "P-4m2", "property": "relaxed structure and formation energy", "method": {"name": "r²SCAN", "program": "our DFT code", "known_error": "On alloys and other crystals with few anions or none in our tests, it missed measured formation enthalpies by 0.05 eV per atom and volumes by 1.5% on average. Its competing phases and elements may have used any of our builds. Put on one zero, their energies agreed within 0.13 meV per atom in nine of ten, but about one magnetic run in fifty ended in another state."}, "notes": ["A learned potential took the relaxation's first steps, and DFT finished it. No distortion of lower symmetry was looked for, except any that an order of spins or orbitals brings, so the crystal may be unstable against one.", "The values with spin–orbit coupling rest on a further run, with no atom moved. All the others leave it out. In our tests on six compounds, our DFT code and VASP differed by 0.01 eV per atom on average in the coupling's effect on the formation energy.", "The hull is built from a list of measured and predicted phases of these elements, in the same method. Most of those were relaxed by a learned potential and then loosely by DFT, which in a few left the potential's cell as it was.", "In our tests the cohesive energies of 22 transition metals missed by 0.4 eV per atom on average, and a compound carries its elements' errors in proportion.", "The states at the Fermi level are averaged over about 0.1 eV.", "A label such as Au1 counts that element's sites, in the structure's order.", "The formation energy is relative to fcc Sr (ferromagnetic in r²SCAN, unlike the real metal; the moments lower that metal by about 8 meV per Sr atom), fcc Ca, fcc Au and α-Ga.", "Our list of phases has no other structure of this formula, so none was compared."], "values": {"formation_energy_eV_per_atom": -0.657, "energy_above_hull_meV_per_atom": 73, "cohesive_energy_eV_per_atom": 3.45, "band_gap_eV": 0.0, "states_at_fermi_level_per_eV_per_atom": 0.48, "unenhanced_sommerfeld_coefficient_mJ_per_K2_per_mol_of_atoms": 1.13, "density_g_per_cm3": 8.68, "volume_Å3_per_atom": 23.21, "magnetic_order": "none", "formation_energy_with_spin_orbit_eV_per_atom": -0.67, "band_gap_with_spin_orbit_eV": 0.0, "states_at_fermi_level_with_spin_orbit_per_eV_per_atom": 0.49, "dimensions_of_bonding": 3, "is_polar": false, "nearest_neighbours_Å": {"Au–Ga": 2.55, "Ca–Au": 2.88, "Sr–Au": 3.41}, "neighbours": {"Sr": "8 Au (4 at 3.41 and 4 at 3.47 Å), 7 Ga (4 at 3.44, 2 at 3.83 and 1 at 3.84 Å) and 2 Ca at 3.83 Å", "Ca": "4 Au at 2.88 Å, 4 Ga at 3.21 Å and 4 Sr at 3.83 Å [distorted cuboctahedron]", "Au1 and Au2": "4 Ga at 2.62 Å, 4 Au at 3.21 Å and 4 Sr at 3.41 Å [distorted cuboctahedron]", "Au3": "3 Ga (1 at 2.55 and 2 at 2.88 Å), 2 Ca at 2.88 Å and 4 Sr at 3.47 Å", "Ga1": "4 Au at 2.88 Å, 4 Ca at 3.21 Å and 4 Sr at 3.83 Å [distorted cuboctahedron]", "Ga2": "5 Au (1 at 2.55 and 4 at 2.62 Å) and 4 Sr at 3.44 Å"}, "lowest_mixture_of_other_formulas": [{"formula": "SrAuGa", "space_group": "Imm2", "share_of_atoms": 0.3, "formation_energy_eV_per_atom": -0.726, "structure_is_from": "OQMD"}, {"formula": "CaAuGa", "space_group": "Imm2", "share_of_atoms": 0.3, "formation_energy_eV_per_atom": -0.776, "structure_is_by_analogy": true}, {"formula": "SrAu2Ga2", "space_group": "P4/nmm", "share_of_atoms": 0.25, "formation_energy_eV_per_atom": -0.64, "structure_is_from": "the Materials Project"}, {"formula": "SrAu2", "space_group": "Imma", "share_of_atoms": 0.15, "formation_energy_eV_per_atom": -0.793, "structure_is_from": "the Materials Project"}], "energy_above_that_mixture_meV_per_atom": 73}, "structure": {"cell": {"a": 4.546, "c": 11.228}, "sites": [["Sr", "2g", 0, 0.5, 0.274], ["Ca", "1a", 0, 0, 0], ["Au", "1c", 0.5, 0.5, 0.5], ["Au", "1d", 0, 0, 0.5], ["Au", "2g", 0, 0.5, 0.8432], ["Ga", "1b", 0.5, 0.5, 0], ["Ga", "2g", 0, 0.5, 0.6162]], "relaxed_in": "r²SCAN", "before_relaxation": {"source": "a calculated one from the Alexandria database", "space_group": "P-4m2", "cell": {"a": 4.586, "c": 11.407}, "sites": [["Sr", "2g", 0, 0.5, 0.275], ["Ca", "1a", 0, 0, 0], ["Au", "1c", 0.5, 0.5, 0.5], ["Au", "1d", 0, 0, 0.5], ["Au", "2g", 0, 0.5, 0.8428], ["Ga", "1b", 0.5, 0.5, 0], ["Ga", "2g", 0, 0.5, 0.6167]]}}, "notes_on_the_results": {"notes": ["The CaAuGa in the mixture lies 7 meV per atom below a measured form, which is in space group Pnma (COD 1510615).", "No lower state came from starting with parallel spins."]}, "run_times": {"relaxation_and_ground_state": ["The learned potential PET-MAD, first guess at the structure, which DFT may not use (10 atoms): 13 s on 4 vCPUs (AMD EPYC).", "Our DFT code, r²SCAN single point, 5 runs (10 atoms): from 17 s (128 k-points, light settings) to 44 s (384 k-points) on 4 vCPUs (AMD EPYC), summing to 2.2 min.", "Our DFT code, r²SCAN relaxation (10 atoms, 192 k-points, 4 steps): 11 s on 16 vCPUs (AMD EPYC).", "Our DFT code, r²SCAN single point with band energies (10 atoms, 196 k-points, bands at 111 k-points): 16 s on 16 vCPUs (AMD EPYC).", "Our DFT code, r²SCAN single point with density of states (10 atoms, 147 k-points, 1,176-point k-mesh for the density of states): 16 s on 16 vCPUs (AMD EPYC).", "Our DFT code, r²SCAN+SOC single point with density of states (10 atoms, 147 k-points, 1,176-point k-mesh for the density of states): 45 s on 16 vCPUs (AMD EPYC).", "Together these used 33 vCPU-minutes."]}}